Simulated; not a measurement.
{"formula": "Cu(IO3)2", "space_group": "P2_1", "property": "electronic permittivity and Born charges", "method": {"name": "HSE06 perturbation theory, with the ions held, on the structure from r²SCAN, in its magnetic order", "program": "dft", "known_error": "In our tests of HSE06 on 15 magnetic insulators, beside four in which it gave no value or didn't finish, the electronic permittivity was typically 6% from the measured one, and no crystal's mean error was much over 10%, except in two compounds of Eu, whose values were 20 and 51% too high."}, "notes": ["The indices and the reflectance, at normal incidence, hold well below the gap and above the vibrations, and the polarisability is by Clausius and Mossotti's relation. A single permittivity is a mean over directions, and the single index and the reflectance follow from the mean electronic permittivity. The principal indices are listed lowest first, and the birefringence is their spread.", "Tensors have x along a and y in the plane of a and b, and a Born tensor is that of the atom at its site's listed position, with a row for each direction of the field. An element's sites are numbered in the structure's order.", "The structure's stability wasn't tested in HSE06.", "The values leave out spin–orbit coupling.", "The remaining notes are on the crystal's structure and ground state.", "r²SCAN can choose the wrong magnetic order, or give one to a crystal that really has none."], "caution": "Some of these results are doubtful; see the notes after them.", "structure": {"cell": {"a": 5.598, "b": 5.124, "c": 9.278, "beta": 96.77}, "sites": [["Cu", "2a", 0.2193, 0, 0.2457], ["I", "2a", 0.2573, 0.0842, 0.9018], ["I", "2a", 0.2663, 0.5948, 0.5676], ["O", "2a", 0.0212, 0.7888, 0.6203], ["O", "2a", 0.0893, 0.3176, 0.7761], ["O", "2a", 0.1407, 0.1984, 0.067], ["O", "2a", 0.3477, 0.8019, 0.4189], ["O", "2a", 0.4574, 0.7519, 0.0869], ["O", "2a", 0.4991, 0.725, 0.7052]], "relaxed_in": "r²SCAN", "starting_structure": "a calculated one from the Materials Project"}, "values": {"electronic_permittivity": 3.91, "refractive_index": 1.98, "principal_refractive_indices": [1.866, 1.996, 2.063], "birefringence": 0.197, "reflectance_below_the_gap": 0.108, "electronic_polarisability_Å3_per_formula_unit": 15.5, "electronic_permittivity_tensor": [[4.1, 0, 0.13], [0, 3.48, 0], [0.13, 0, 4.14]], "born_charges_e": [{"site": "Cu", "mean": 2.45, "tensor": [[2.74, 0.36, -0.15], [0.22, 1.84, -0.34], [0.71, -0.14, 2.77]]}, {"site": "I1", "mean": 3.9, "tensor": [[3.86, -0.69, 0.5], [-0.05, 3.54, -0.91], [0.29, -0.62, 4.29]]}, {"site": "I2", "mean": 4.03, "tensor": [[4.47, 0.09, 0.04], [-0.07, 3.43, -0.57], [-0.49, -0.28, 4.19]]}, {"site": "O1", "mean": -1.73, "tensor": [[-2.27, 1.03, 0.14], [0.3, -1.54, 0.18], [0.01, 0.11, -1.39]]}, {"site": "O2", "mean": -1.9, "tensor": [[-1.76, 0.98, -0.45], [0.34, -1.75, 0.8], [-0.6, 1.46, -2.2]]}, {"site": "O3", "mean": -1.59, "tensor": [[-1.36, 0.43, 0.67], [0.09, -1.0, 0.52], [0.48, -0.18, -2.41]]}, {"site": "O4", "mean": -1.85, "tensor": [[-1.59, -0.67, 0.33], [-0.56, -1.71, 0.79], [0.48, 1.39, -2.24]]}, {"site": "O5", "mean": -1.68, "tensor": [[-2.16, 1.13, -0.48], [0.74, -1.63, 0.39], [-0.24, 0.25, -1.24]]}, {"site": "O6", "mean": -1.63, "tensor": [[-1.93, -0.04, -0.6], [0.46, -1.17, 0], [-0.65, -0.44, -1.78]]}]}, "measured": ["Measured: refractive index 2 (α, single crystal, at 589 nm, greatest principal value).", "Measured: refractive index 1.88 (α, single crystal, at 589 nm, least principal value)."], "ground_state": {"method": "r²SCAN", "program": "dft", "energy_above_hull_meV_per_atom": 0, "magnetic_order": "antiferromagnetic"}, "notes_on_the_results": {"notes": ["Where the gap without exact exchange is narrow or closed, as it is here, HSE06's electronic permittivity can be far off.", "The remaining notes are on the crystal's structure and ground state.", "Without a U, the gap in r²SCAN of a compound with moments on an open d shell can be several times too narrow."]}, "run_times": {"this_property": ["HSE06 single point (36 atoms, 18 k-points, spin-polarised): 65 s on 16 vCPUs (AMD EPYC).", "HSE06 DFPT permittivity and Born charges with their ground state (36 atoms, 18 k-points, further k-points of its own for the field's response, spin-polarised): 19 min on 32 vCPUs (Intel Xeon).", "Together these used 11 vCPU-hours."]}}